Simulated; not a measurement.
{"material": "amorphous SiO₂/largely crystalline HfO₂ with an oxide layer of 75% Y and 25% B", "family": "dipole layers between amorphous silica and largely crystalline hafnia", "design": {"dopant": "Y", "codopant": "B", "share": 25}, "added_cations_1e14_per_cm2": {"B": 1.81, "Y": 5.44}, "method": "Learned potentials made this structure. NEP89 quenched the two films, and PET-MAD relaxed them, and then, with every mass set to 25 u, melted the middle of the stack at 5000 K, held it at 3200 K for 4.5 ps, cooled it to 1400 K in 9 ps and then to 100 K, and relaxed it. r²SCAN at 500 eV (PAW, Γ point, dipole correction) then relaxed it for up to 12 steps, towards 0.12 eV/Å. Atoms tagged 0 stayed where the potentials put them, and those tagged 2 moved as one body. The undoped stacks' and crystalline oxides' values were calculated beforehand in the DFT code, with the same PAW files. A threshold shift is the vacuum step of a blank, which is the same stack with a layer of HfO₂, less this stack's.", "check_against_measurements": "This method missed its check: for six elements, differences between mean shifts were 0.32 V off, where 0.25 was allowed and predicting no change gives 0.44. That supports a large change's direction, and not its size. The other quantities are unchecked. No measured shift was compared for B. Measured with Y alone, in other stacks: −0.14 V for 0.1 nm of its oxide, and −0.22 V for 0.7 nm (Zheng et al., IEEE Transactions on Electron Devices, 2022).", "limits": "There is no silicon channel, gate metal or fixed charge, and the layer was put at the interface by hand. The potentials have no explicit long-range electrostatics. PET-MAD's energies favour large dipoles more than r²SCAN's do, so it probably exaggerates differences between layers. The slab's free faces can set its gap. The melt's height is fixed by an assumed volume for each oxide, which the added thickness mostly repeats.", "note": "This is one small glass. Its step scatters from glass to glass by 0.6 to 1.2 V, depending on the layer, so only the mean of many is a prediction. A state's shares are as the DFT code divides it among the atoms, and another division would give other shares.", "zero_of_the_shifts": "The blank only adds HfO₂ to HfO₂, which should shift nothing, yet its vacuum step lies 0.26 ± 0.05 V from that of the stack with no layer, for an unknown cause. So the zero of these shifts is unsure by about that much, and those from the blank were mostly more negative than the measured ones.", "threshold_shift_of_all_cells_V": {"mean": -0.289, "standard_error": 0.069, "cells": 127, "mean_from_the_stack_with_no_layer": -0.021}, "r2SCAN": {"vacuum_step_hafnia_less_silica_eV": -0.887, "slab_gap_eV": 4.579, "highest_filled_state_shares": {"O": 0.95, "Si": 0.0, "Hf": 0.05, "Y": 0.0, "B": 0.0}, "lowest_empty_state_shares": {"O": 0.47, "Si": 0.01, "Hf": 0.37, "Y": 0.14, "B": 0.0}, "threshold_shift_V": -1.008, "largest_force_left_eV_per_angstrom": 0.365, "dopants": {"B": {"effective_coordination_number": 3.35, "oxygen_bond_angstrom": 1.427, "share_of_its_oxygens_on_Si": 0.57, "share_of_its_oxygens_on_Hf": 0.14}, "Y": {"effective_coordination_number": 5.35, "oxygen_bond_angstrom": 2.264, "share_of_its_oxygens_on_Si": 0.39, "share_of_its_oxygens_on_Hf": 0.57}}, "Si_O_Si_bridges": 42, "oxygens_on_one_Si": 12, "O_O_bonds": 0}, "structure_from_the_learned_potentials": {"cell_angstrom": [10.5, 10.5, 29.0], "elements": "O O O O Si Si O Si Si Si Si O O Si O O O O Si O O O Si O O O Si Si O Si Si Si Si O O O O Si O O O Si O Si O O O O Si O O O O O O Si Si O Si O O O O O Si O O O O Si O O Hf O O O O O O O O O O O O O O Hf O Hf O Hf O O Hf O O O O O Hf Hf O Hf O O O O O Hf O Hf Hf Hf O Hf O Hf O Hf O O O O O O Hf Hf Hf O Hf O O O Hf Hf Hf O O O O Hf Hf O O Y O Y Y Y O O O B O O Y O Y O O O O B", "tags": "11100110101111110100100100100100010101110111101110000011010011101010010111211112112221122211221212112121222222211222121212121112221211212112111211111111111111111111", "positions_angstrom": [[1.687, 3.448, 11.033], [0.372, 9.619, 19.821], [1.043, 4.641, 13.262], [1.158, 9.436, 7.316], [10.282, 9.322, 8.123], [7.058, 7.353, 12.106], [2.033, 8.625, 11.485], [3.871, 9.848, 6.631], [1.612, 3.189, 12.647], [7.702, 5.45, 6.582], [3.749, 0.248, 9.583], [4.176, 7.34, 10.832], [1.061, 5.951, 10.933], [9.334, 7.177, 13.59], [3.916, 8.702, 13.385], [0.678, 2.098, 13.366], [6.388, 6.367, 6.383], [10.453, 10.233, 11.884], [8.786, 3.986, 8.975], [4.925, 8.612, 6.461], [10.301, 4.374, 9.327], [4.45, 1.598, 8.952], [5.206, 7.167, 7.144], [6.815, 3.496, 12.765], [5.641, 7.363, 8.709], [8.546, 9.056, 5.543], [3.383, 7.93, 12.093], [4.771, 2.083, 7.439], [7.656, 3.997, 5.848], [1.237, 4.646, 9.963], [1.164, 9.407, 5.705], [3.706, 4.853, 8.039], [9.131, 0.048, 5.946], [4.716, 5.054, 9.346], [3.899, 6.18, 7.103], [8.666, 6.984, 12.132], [9.299, 10.493, 7.575], [7.647, 2.653, 11.667], [7.958, 3.487, 10.276], [9.108, 2.375, 12.309], [9.624, 7.906, 7.662], [1.131, 9.802, 10.836], [2.821, 6.534, 12.845], [10.035, 9.987, 13.423], [4.736, 10.309, 10.837], [0.422, 7.996, 5.297], [2.238, 0.384, 10.268], [6.517, 6.354, 10.949], [5.25, 6.47, 9.979], [3.931, 3.467, 7.207], [6.352, 2.299, 7.307], [4.395, 0.877, 6.396], [0.125, 0.099, 5.239], [2.744, 9.601, 5.446], [0.472, 7.128, 13.375], [3.26, 2.998, 15.005], [9.46, 7.758, 6.027], [0.942, 9.725, 14.157], [7.792, 2.586, 6.653], [8.871, 6.288, 5.806], [3.876, 4.469, 15.357], [9.404, 0.802, 14.175], [6.747, 8.949, 11.829], [8.246, 1.367, 5.664], [6.059, 10.467, 11.873], [8.867, 2.793, 7.864], [3.043, 2.969, 13.374], [2.251, 5.004, 8.738], [7.91, 5.144, 8.188], [1.327, 6.062, 12.503], [3.472, 9.816, 8.219], [0.154, 9.298, 9.661], [5.952, 0.924, 15.379], [5.631, 9.612, 19.755], [1.395, 9.564, 23.758], [5.838, 7.879, 17.921], [9.101, 6.028, 14.704], [6.907, 2.568, 16.021], [5.823, 0.827, 17.87], [6.638, 6.066, 23.761], [3.141, 9.528, 20.08], [3.097, 4.496, 18.144], [1.71, 7.814, 21.941], [9.453, 9.569, 23.708], [9.449, 6.073, 23.716], [1.819, 2.861, 15.83], [0.262, 2.62, 19.767], [5.49, 0.816, 23.329], [4.24, 4.323, 21.748], [8.082, 6.069, 22.239], [8.367, 0.781, 18.053], [4.49, 7.842, 19.587], [4.24, 0.816, 21.743], [6.966, 4.318, 21.945], [7.162, 6.217, 18.237], [6.964, 0.817, 21.945], [3.074, 6.124, 20.123], [4.196, 6.076, 23.706], [8.341, 6.092, 20.042], [0.515, 0.776, 17.82], [5.494, 4.318, 23.333], [4.497, 0.877, 19.567], [6.964, 7.818, 21.947], [4.319, 4.365, 19.7], [1.713, 0.816, 21.941], [9.492, 0.818, 21.755], [9.452, 2.567, 23.71], [6.639, 9.568, 23.761], [1.71, 4.32, 21.935], [2.828, 9.565, 22.225], [4.197, 9.569, 23.698], [9.724, 0.822, 19.591], [1.878, 9.545, 18.374], [0.247, 0.816, 23.336], [9.491, 4.32, 21.756], [5.49, 7.817, 23.333], [6.657, 9.689, 16.091], [0.248, 4.317, 23.336], [0.354, 6.032, 19.864], [0.245, 7.815, 23.339], [0.37, 4.519, 17.807], [1.394, 6.062, 23.759], [8.332, 9.576, 20.035], [1.395, 2.57, 23.752], [5.596, 5.934, 19.504], [3.172, 2.596, 20.133], [7.194, 2.435, 18.15], [2.83, 6.068, 22.228], [8.08, 9.568, 22.237], [4.197, 2.568, 23.697], [9.621, 4.336, 19.59], [6.638, 2.567, 23.757], [8.36, 7.872, 18.074], [3.09, 0.791, 18.235], [8.082, 2.567, 22.235], [9.735, 7.86, 19.609], [2.829, 2.569, 22.223], [6.746, 5.814, 16.314], [8.27, 2.521, 20.025], [9.492, 7.814, 21.755], [0.604, 7.812, 18.044], [1.776, 6.142, 18.423], [7.032, 9.594, 18.267], [4.239, 7.816, 21.745], [5.593, 2.834, 19.322], [2.312, 8.166, 14.887], [2.153, 9.669, 16.354], [0.176, 4.612, 15.597], [5.987, 7.673, 15.464], [1.849, 2.634, 18.308], [4.136, 1.74, 15.446], [9.368, 3.179, 14.618], [3.095, 7.781, 18.174], [9.67, 2.187, 13.577], [8.125, 4.308, 18.105], [6.582, 6.846, 13.57], [0.873, 0.795, 15.649], [4.037, 6.829, 15.576], [7.359, 4.408, 14.619], [1.972, 5.926, 15.971], [5.874, 0.379, 13.454], [6.958, 1.193, 11.262], [9.063, 8.753, 13.919], [3.327, 5.692, 15.671]]}, "structure_after_r2SCAN": {"cell_angstrom": [10.5, 10.5, 29.0], "elements": "O O O O Si Si O Si Si Si Si O O Si O O O O Si O O O Si O O O Si Si O Si Si Si Si O O O O Si O O O Si O Si O O O O Si O O O O O O Si Si O Si O O O O O Si O O O O Si O O Hf O O O O O O O O O O O O O O Hf O Hf O Hf O O Hf O O O O O Hf Hf O Hf O O O O O Hf O Hf Hf Hf O Hf O Hf O Hf O O O O O O Hf Hf Hf O Hf O O O Hf Hf Hf O O O O Hf Hf O O Y O Y Y Y O O O B O O Y O Y O O O O B", "tags": "11100110101111110100100100100100010101110111101110000011010011101010010111211112112221122211221212112121222222211222121212121112221211212112111211111111111111111111", "positions_angstrom": [[1.737, 3.42, 10.853], [0.987, 10.059, 19.334], [1.252, 4.645, 13.104], [1.158, 9.436, 7.316], [10.282, 9.322, 8.123], [7.288, 7.274, 11.767], [2.218, 8.513, 11.257], [3.871, 9.848, 6.631], [1.817, 3.199, 12.451], [7.702, 5.45, 6.582], [3.82, 0.224, 9.554], [4.477, 7.296, 10.911], [1.138, 5.97, 10.864], [9.498, 7.192, 13.306], [3.99, 8.851, 13.245], [0.956, 2.019, 13.132], [6.388, 6.367, 6.383], [10.728, 10.105, 11.975], [8.786, 3.986, 8.975], [4.925, 8.612, 6.461], [10.278, 4.414, 9.317], [4.45, 1.598, 8.952], [5.206, 7.167, 7.144], [7.041, 2.899, 12.91], [5.641, 7.363, 8.709], [8.546, 9.056, 5.543], [3.538, 7.933, 12.034], [4.771, 2.083, 7.439], [7.656, 3.997, 5.848], [1.228, 4.661, 9.915], [1.164, 9.407, 5.705], [3.706, 4.853, 8.039], [9.131, 0.048, 5.946], [4.745, 5.009, 9.317], [3.899, 6.18, 7.103], [8.894, 6.916, 11.835], [9.299, 10.493, 7.575], [7.879, 2.472, 11.551], [7.93, 3.49, 10.267], [9.416, 2.54, 12.077], [9.624, 7.906, 7.662], [1.271, 9.739, 10.798], [2.998, 6.534, 12.752], [10.036, 9.951, 13.428], [4.944, 10.241, 10.636], [0.422, 7.996, 5.297], [2.362, 0.372, 10.313], [6.736, 6.153, 10.731], [5.366, 6.385, 9.932], [3.931, 3.467, 7.207], [6.352, 2.299, 7.307], [4.395, 0.877, 6.396], [0.125, 0.099, 5.239], [2.744, 9.601, 5.446], [0.634, 7.217, 13.207], [3.707, 3.231, 14.581], [9.46, 7.758, 6.027], [0.688, 9.642, 14.497], [7.792, 2.586, 6.653], [8.871, 6.288, 5.806], [4.307, 4.754, 14.788], [9.384, 0.888, 13.872], [7.021, 8.82, 11.334], [8.246, 1.367, 5.664], [6.343, 10.313, 11.524], [8.867, 2.793, 7.864], [3.329, 3.064, 12.984], [2.251, 5.004, 8.738], [7.91, 5.144, 8.188], [1.504, 6.108, 12.407], [3.472, 9.816, 8.219], [0.203, 9.338, 9.657], [6.624, 1.414, 14.607], [6.242, 10.049, 19.312], [2.01, 10.083, 23.258], [6.428, 8.41, 17.4], [9.286, 6.004, 14.365], [7.309, 3.087, 15.672], [6.52, 1.327, 17.634], [7.252, 6.584, 23.261], [3.752, 10.012, 19.597], [3.728, 4.98, 17.64], [2.324, 8.332, 21.441], [10.067, 10.088, 23.208], [10.064, 6.592, 23.216], [2.319, 3.087, 15.458], [0.876, 3.103, 19.351], [6.105, 1.335, 22.83], [4.854, 4.842, 21.248], [8.696, 6.588, 21.739], [9.05, 1.294, 17.497], [5.088, 8.35, 19.073], [4.854, 1.335, 21.243], [7.58, 4.837, 21.445], [7.753, 6.73, 17.739], [7.579, 1.336, 21.445], [3.672, 6.65, 19.606], [4.81, 6.595, 23.206], [8.942, 6.592, 19.538], [1.159, 1.266, 17.499], [6.108, 4.836, 22.833], [5.149, 1.39, 19.131], [7.578, 8.337, 21.448], [4.942, 4.885, 19.207], [2.327, 1.335, 21.441], [10.106, 1.336, 21.255], [10.066, 3.086, 23.21], [7.253, 10.087, 23.261], [2.325, 4.839, 21.435], [3.442, 10.084, 21.725], [4.811, 10.087, 23.198], [10.328, 1.313, 19.126], [2.519, 10.092, 17.922], [0.862, 1.334, 22.836], [10.106, 4.839, 21.256], [6.104, 8.336, 22.834], [7.132, 10.269, 15.64], [0.862, 4.835, 22.837], [0.956, 6.566, 19.356], [0.86, 8.333, 22.839], [1.003, 4.914, 17.452], [2.009, 6.581, 23.259], [8.944, 10.096, 19.524], [2.009, 3.088, 23.252], [6.202, 6.474, 19.012], [3.81, 3.116, 19.65], [7.805, 2.924, 17.67], [3.445, 6.586, 21.728], [8.694, 10.086, 21.737], [4.812, 3.087, 23.197], [10.223, 4.814, 19.118], [7.253, 3.086, 23.257], [8.969, 8.356, 17.55], [3.763, 1.282, 17.791], [8.696, 3.086, 21.736], [10.346, 8.349, 19.078], [3.444, 3.088, 21.723], [7.087, 6.31, 15.9], [8.885, 3.042, 19.525], [10.107, 8.333, 21.255], [1.233, 8.281, 17.428], [2.382, 6.594, 17.936], [7.625, 10.109, 17.781], [4.854, 8.335, 21.245], [6.227, 3.417, 18.843], [2.552, 8.473, 14.962], [2.718, 10.332, 15.877], [0.445, 4.784, 15.341], [6.274, 8.22, 15.027], [2.475, 3.098, 17.871], [4.811, 2.125, 14.925], [9.837, 3.154, 14.466], [3.686, 8.302, 17.609], [9.937, 2.245, 13.361], [8.796, 4.835, 17.529], [6.755, 6.904, 13.252], [1.036, 1.127, 15.359], [4.436, 7.098, 15.255], [7.352, 4.819, 14.333], [2.372, 6.125, 15.566], [6.198, 0.114, 13.102], [7.327, 1.026, 11.003], [8.992, 8.707, 13.664], [3.733, 5.954, 15.214]]}, "run_times": ["melt and quench of 2 cells with the learned potential PET-MAD, 64 runs (164 atoms): 1,966 to 5,581 s each on 4 vCPUs (AMD EPYC, Intel Xeon).", "r²SCAN relaxation, 127 runs (164 atoms): 121 to 955 s each on 16 vCPUs (AMD EPYC, Intel Xeon).", "HSE06 single point, 4 runs (164 atoms): 541 to 671 s each on 16 vCPUs (AMD EPYC)."]}